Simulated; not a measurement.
{"formula": "TaPd5Pt2", "space_group": "Pbam", "property": "plasma frequency and Fermi velocity", "method": {"name": "r²SCAN", "program": "The DFT code and BoltzTraP2 26.3.1", "known_error": "In our tests on 28 metals, its plasma frequencies missed the measured ones by 13% in the median and were mostly too high, most of all in the magnets Fe and FeSn, at 1.7 and 2.6 times the measured."}, "notes": ["BoltzTraP2 interpolated the bands from 2608 irreducible k-points. The sums over the Fermi surface are at 300 K, without spin–orbit coupling. The plasma frequency is Drude's, unscreened. All electrons are taken to have one mean free path λ, which isn't calculated. Correlations that make electrons heavier are left out."], "structure": {"cell": {"a": 5.589, "b": 11.133, "c": 3.904}, "sites": [["Ta", "2a", 0, 0, 0], ["Pd", "2c", 0, 0.5, 0], ["Pd", "4g", 0.0029, 0.2445, 0], ["Pd", "4h", 0.2475, 0.6253, 0.5], ["Pt", "4h", 0.2422, 0.8802, 0.5]], "relaxed_in": "r²SCAN", "starting_structure": "a calculated one from the Open Quantum Materials Database"}, "values": {"plasma_frequency_eV": 3.6, "rms_fermi_velocity_1e5_m_per_s": 3.31, "resistivity_times_mean_free_path_1e-16_ohm_m2": 14.8, "lowest_plasma_frequency_eV": 2.92, "highest_plasma_frequency_eV": 4.46, "resistivity_times_mean_free_path_along_best_axis_1e-16_ohm_m2": 11.5, "resistivity_times_mean_free_path_along_worst_axis_1e-16_ohm_m2": 20.3}, "ground_state": {"method": "r²SCAN", "program": "dft", "energy_above_hull_meV_per_atom": 5, "magnetic_order": "none"}, "notes_on_the_results": {"notes": ["The plasma frequency is 4.46 eV along a, 3.23 along b and 2.92 along c, with a root mean square of 3.60. On their own k-mesh, these sums have 0.69 states per eV and atom at the Fermi level.", "The resistivity times λ is 11.5 × 10⁻¹⁶ Ω m² along a, 15.1 along b and 20.3 along c, with a harmonic mean of 14.8."]}, "run_times": {"this_property": ["r²SCAN single point with band energies, 14 runs (16 atoms, 180 k-points): from 24 s (bands at 159 k-points) to 90 s (bands at 320 k-points) on 16 vCPUs (Intel Xeon), summing to 12 min.", "BoltzTraP2, band interpolation and Boltzmann transport, 5 runs (16 atoms): from 6 s (15 bands, 159 irreducible k-points) to 44 s (15 bands, 2,608 irreducible k-points) on 4 vCPUs (AMD EPYC), summing to 72 s.", "Together these used 3.2 vCPU-hours."]}}